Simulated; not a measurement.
{"formula": "ErCl3", "space_group": "C2/m", "property": "relaxed structure and ground state", "method": {"name": "r²SCAN+D3", "program": "our DFT code", "in_general": "The crystal is relaxed with density functional theory in our DFT code, a plane-wave PAW code, using r²SCAN+D3, with spin. That is r²SCAN, a meta-GGA functional, with the D3(BJ) correction for dispersion forces. DFT starts from a learned potential's guess (PET-MAD or PET-OMat) where that lies near the starting structure, and from the starting structure too where the guess goes far. A few collinear magnetic orders are tried wherever a moment survives, and the relaxation keeps the starting symmetry unless such an order lowers it. All this is at 0 K, for perfectly ordered crystals, without zero-point energy, spin–orbit coupling or a Hubbard U. D3 adds an attraction between pairs of atoms, whose strength goes by their elements and their numbers of neighbours. It is used with Becke–Johnson damping and without its three-body term. D4 has one, but its pair terms differ too, since they depend on charges and have other fitted numbers. In the binding between layers, chains or molecules, that difference outweighed the triples in about half of 38 crystals that we compared. For some elements the pairs' strength can change abruptly with the number of neighbours, which put steps of up to 75 meV per atom in the energies of their measured crystals as we scaled the cells. Such steps turned up with Cr, Mn, Fe, Co, Ni, Ge, Mo, Tc, Ru, Pd, In, Sn, W, Re, Tl and Pb, though seldom with some of them.", "caveats": ["Holding 4f in the core leaves false steps in formation energy. Beyond La's own error against measurement, our sesquioxides in plain r²SCAN are bound too weakly by 0.4 eV for each Pr, 0.25 for Nd and 0.1 for Sm, and too strongly by up to 0.1 for Tb to Er and 0.2 for Tm.", "The steps are smaller in alloys. The energy above competing phases mostly cancels these steps. A frozen 4f shell overstates the lanthanides' contraction. In our r²SCAN tests against measured cells, insulators' volumes were typically 2% too large with Pr or Nd and 1 to 2% too small with Dy to Tm, against 0.5% too large with Y, La or Lu.", "Our PAW files hold the 4f electrons of Er in the core, as those of a trivalent ion, so its 4f moments and levels are left out unless a method treats that shell by name."]}, "notes": ["Er is calculated as trivalent, with its 4f electrons held in the core, so their moment and levels are left out. Its PAW file is pslibrary's, regenerated by Quantum ESPRESSO 7.5's atomic code with an added f projector that was set by agreement with VASP.", "Holding 4f in the core leaves false steps in formation energy. Beyond La's own error against measurement, our sesquioxides in plain r²SCAN are bound too weakly by 0.4 eV for each Pr, 0.25 for Nd and 0.1 for Sm, and too strongly by up to 0.1 for Tb to Er and 0.2 for Tm. Gd's and Lu's, with 4f in the valence, are 0.15 and 0.2 too weak on that scale. The steps are smaller in alloys. The energy above competing phases mostly cancels these steps. A frozen 4f shell overstates the lanthanides' contraction. In our r²SCAN tests against measured cells, insulators' volumes were typically 2% too large with Pr or Nd and 1 to 2% too small with Dy to Tm, against 0.5% too large with Y, La or Lu."], "values": {"volume_Å3_per_atom": 29.42, "density_g_per_cm3": 3.86, "formation_energy_eV_per_atom": -2.679, "band_gap_eV": 5.27, "least_direct_gap_eV": 5.36, "magnetic_order_without_4f_moments": "none"}, "structure": {"cell": {"a": 6.764, "b": 11.675, "c": 6.366, "beta": 110.55}, "sites": [["Er", "4g", 0, 0.1664, 0], ["Cl", "4i", 0.2179, 0, 0.2491], ["Cl", "8j", 0.241, 0.1789, 0.7577]], "relaxed_in": "r²SCAN+D3", "starting_structure": "a measured one from the Crystallography Open Database", "before_relaxation": {"space_group": "C2/m", "cell": {"a": 6.804, "b": 11.746, "c": 6.319, "beta": 110.85}, "sites": [["Er", "4g", 0, 0.1662, 0], ["Cl", "4i", 0.2199, 0, 0.2475], ["Cl", "8j", 0.2411, 0.1776, 0.7537]]}}, "measured": ["Measured at an unlisted temperature: a = 6.804 Å, b = 11.746 Å, c = 6.319 Å and β = 110.85° (European Physical Journal B, 2000; COD 6000034). The relaxed volume is 0.3% smaller. In the measured cell, the relaxed fractional coordinates put every atom within 0.03 Å of its measured place."], "notes_on_the_results": {"notes": ["Relaxed ErCl₃: space group C2/m, 8 atoms in the primitive cell, 29.42 Å³ per atom, 3.86 g/cm³", "Neighbours: Er has 6 Cl at 2.61 Å [ErCl₆ octahedron, angles 83 to 94°]. Cl1 has 2 Er at 2.61 Å (96° apart). Cl2 has 2 Er at 2.61 Å (97° apart). The shortest Er–Er distance is 3.88 Å.", "The strongest bonds, judged by their lengths, form layers, and the shortest contact between those is Cl–Cl at 3.72 Å.", "DFT ends in this structure both from the starting structure and from a learned potential's guess.", "Formation energy: −2.679 eV per atom, from hcp Er (space group P6_3/mmc, with weak ferromagnetic 5d moments in r²SCAN+D3) and Cl₂ molecules.", "Magnetism: no moments survive from a start with parallel spins. Er's 4f moment is left out, since its 4f electrons are held in the core.", "Band gap (r²SCAN+D3): 5.27 eV, indirect, from Γ to the zone-boundary point k = (0, 1, 0). The least direct gap is 5.36 eV, at the zone-boundary point k = (0, 1, 0). Here k is in the reciprocal axes of the conventional cell."]}, "run_times": {"this_calculation": ["Our DFT code, r²SCAN+D3 single point, 2 runs (8 atoms, spin-polarised): 8 s (36 k-points) and 11 s (32 k-points) on 4 vCPUs.", "Our DFT code, r²SCAN+D3 relaxation, 4 runs (8 atoms): from 5 s (36 k-points, 2 steps) to 9 s (32 k-points, 7 steps) on 4 vCPUs (AMD EPYC), summing to 25 s.", "Our DFT code, r²SCAN+D3 relaxation (8 atoms, 180 k-points, 2 steps): 7 s on 16 vCPUs (Intel Xeon).", "Our DFT code, r²SCAN+D3 single point with band energies, 2 runs (8 atoms, 36 k-points): 4 s (bands at 11 k-points) and 8 s (bands at 97 k-points) on 4 vCPUs (AMD EPYC).", "s-dftd3, D3 dispersion energies at several volumes (8 atoms): 1 s on 4 vCPUs (Intel Xeon).", "Together these used 5.7 vCPU-minutes."]}}